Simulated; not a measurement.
{"formula": "AgCrO2F2", "space_group": "P2_1/m", "property": "orbital make-up of the electronic states", "method": {"name": "r²SCAN+U (U = 1 eV on Cr), with Löwdin's projections of the states", "program": "our DFT code", "known_error": "In our tests on eleven compounds of Cr to Ni, VASP's U, which acts on other orbitals than our DFT code's, gave the d states 1 to 9 points more of the valence edge, in one made the lowest empty state another band's, and moved the d states' centre up by up to 0.4 eV and the anion's p down by up to 0.6 in the five where those were compared, while another choice of orbitals often changes a share by 10 to 60% of itself."}, "notes": ["Our DFT code projects the states on free atoms' orbitals, made orthogonal by Löwdin's method, and our own script averages over energy, so counts and shares are approximate.", "A shell's centre is the mean energy of the middle 80% of its filled states, over all its element's atoms, and its marks are the means around their 10% and 90% points. Its count includes its share of the bonds, so a formally empty shell has one too.", "What a shell has below the lowest energy that is counted, as in the 2s bands of N, O and F, is left out, so its count can be short.", "Energies are from the valence-band top, and states are counted down to −12 eV. A shell may have gaps between its marks, so its centre is a mean and needn't be a level. Weight in a distant band can pull a mark far out, and the centre too.", "The U lowers the filled states of the shell that it acts on and raises the empty ones, so these figures depend on its size.", "The shares of the highest filled and the lowest empty state are means over any states that are degenerate with them. Those within 0.3 eV can differ, since a flatter band nearby can outweigh that state.", "The rest of the states lies in shells that aren't named, such as most elements' outer s, or in no orbital, as between the atoms. Most metals' empty p shells aren't projected on, so their neighbours' counts and shares take in part of that weight.", "The remaining notes are on the crystal's structure and ground state.", "r²SCAN+U can choose the wrong magnetic order, or give one to a crystal that really has none."], "caution": "The crystal's structure or ground state is in some doubt; see the notes after the results.", "values": {"filled_shells": {"Ag 4d": {"electrons_per_atom": 9.7, "centre_eV": -1.57, "lower_mark_eV": -4.0, "upper_mark_eV": -0.6}, "Cr 3d": {"electrons_per_atom": 3.8, "centre_eV": -3.87, "lower_mark_eV": -5.9, "upper_mark_eV": -0.5}, "O 2p": {"electrons_per_atom": 4.7, "centre_eV": -3.59, "lower_mark_eV": -5.9, "upper_mark_eV": -1.1}, "F 2p": {"electrons_per_atom": 5.6, "centre_eV": -4.19, "lower_mark_eV": -5.7, "upper_mark_eV": -1.7}}, "shares_within_0.3_eV_of_the_valence_band_top_percent": {"Ag 4d": 31, "O 2p": 26, "Cr 3d": 24, "F 2p": 16, "the rest": 3}, "shares_within_0.3_eV_of_the_conduction_band_bottom_percent": {"Cr 3d": 38, "O 2p": 36, "Ag 4d": 15, "F 2p": 5, "the rest": 7}, "shares_of_the_highest_filled_state_percent": {"O 2p": 50, "Cr 3d": 30, "Ag 4d": 10, "F 2p": 5, "the rest": 4}, "shares_of_the_lowest_empty_state_percent": {"Cr 3d": 40, "O 2p": 34, "Ag 4d": 14, "F 2p": 4, "the rest": 9}}, "structure": {"cell": {"a": 6.669, "b": 3.581, "c": 6.906, "beta": 115.11}, "sites": [["Ag", "2e", 0.1673, 0.25, 0.2524], ["Cr", "2e", 0.3581, 0.25, 0.8021], ["O", "2e", 0.1726, 0.25, 0.5607], ["O", "2e", 0.5861, 0.25, 0.1242], ["F", "2e", 0.1251, 0.25, 0.9021], ["F", "2e", 0.5939, 0.25, 0.7197]], "relaxed_in": "r²SCAN+U (U = 1 eV on Cr)", "starting_structure": "a calculated one from the Open Quantum Materials Database"}, "ground_state": {"method": "r²SCAN+U", "program": "our DFT code", "energy_above_hull_meV_per_atom": 95, "magnetic_order": "antiferromagnetic"}, "notes_on_the_results": {"notes": ["The remaining notes are on the crystal's structure and ground state.", "In its magnetic order, a distortion shifts atoms by up to 0.01 Å, which is averaged out in the structure that is given.", "The electrons with a U may settle in several states, and this is the lowest that a search found in this cell.", "In our tests on oxides of tetravalent or pentavalent Cr, so narrow a gap in r²SCAN with a U was typically a quarter of HSE06's. So it may be several times too narrow, though the only one that we could set against measurement was too wide."]}, "run_times": {"this_property": ["Our DFT code, r²SCAN+U single point with density of states (24 atoms, 5×5×5 k-mesh, 9×9×9 k-mesh for the density of states, spin-polarised): 1.9 min on 16 vCPUs (AMD EPYC)."]}}